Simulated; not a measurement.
{"formula": "HfMn2", "space_group": "P6_3/mmc", "property": "relaxed structure and ground state", "method": {"name": "MS2", "program": "VASP 6.6.1", "in_general": "The crystal is relaxed with density functional theory in VASP, a plane-wave PAW code, using MS2, a meta-GGA functional, with spin. DFT starts from a learned potential's guess (PET-MAD or PET-OMat) where that lies near the starting structure, and from the starting structure too where the guess goes far. A few collinear magnetic orders are tried wherever a moment survives, and the relaxation keeps the starting symmetry unless such an order lowers it. All this is at 0 K, for perfectly ordered crystals, without zero-point energy, spin–orbit coupling, a Hubbard U or long-range dispersion forces. VASP gives the energies, forces and stresses, and our own optimiser moves the atoms and the cell, with the stress corrected for the finite cutoff. In our tests, runs on one structure settled in states up to 0.17 eV per atom apart, and volumes were up to 8% too small.", "caveats": ["In our tests on magnetic metals, MS2's runs in VASP on one structure settled in states up to 0.17 eV per atom apart."]}, "caution": "Some of these results are doubtful; see the notes after them.", "structure": {"cell": {"a": 4.916, "c": 8.192}, "sites": [["Hf", "4f", "1/3", "2/3", 0.0643], ["Mn", "2a", 0, 0, 0], ["Mn", "6h", 0.831, 0.662, 0.25]], "relaxed_in": "MS2", "starting_structure": "a measured one from the Crystallography Open Database", "before_relaxation": {"space_group": "P6_3/mmc", "cell": {"a": 4.995, "c": 8.213}, "sites": [["Hf", "4f", "1/3", "2/3", 0.063], ["Mn", "2a", 0, 0, 0], ["Mn", "6h", 0.833, 0.666, 0.25]]}}, "values": {"volume_Å3_per_atom": 14.29, "density_g_per_cm3": 11.17, "formation_energy_eV_per_atom": -0.22, "band_gap_eV": 0.0, "magnetic_order": "ferrimagnetic", "net_spin_moment_μB_per_formula_unit": 0.58, "largest_atomic_spin_moment_μB": 1.98}, "measured": ["Measured at an unlisted temperature: a = 4.995 Å and c = 8.213 Å (Wernick and Haszko, Journal of Physics and Chemistry of Solids 18, 207, 1961; COD 1523075). The relaxed volume is 3.4% smaller. In the measured cell, the relaxed fractional coordinates put every atom within 0.02 Å of its measured place."], "notes_on_the_results": {"notes": ["Relaxed HfMn₂: space group P6_3/mmc, 12 atoms in the primitive cell, 14.29 Å³ per atom, 11.17 g/cm³", "Neighbours: Hf has 12 Mn (9 at 2.89 and 3 at 2.93 Å) and 4 Hf (3 at 3.03 and 1 at 3.04 Å). Mn1 has 6 Mn at 2.50 Å and 6 Hf at 2.89 Å [icosahedron]. Mn2 has 6 Mn (2 at 2.42, 2 at 2.49 and 2 at 2.50 Å) and 6 Hf (4 at 2.89 and 2 at 2.93 Å) [icosahedron].", "Formation energy: −0.220 eV per atom, from hcp Hf (space group P6_3/mmc) and antiferromagnetic distorted δ-Mn (space group I4/mmm, not its usual form).", "Magnetism: ferrimagnetic, with a net moment of 0.58 μB per formula unit (μ₀M = 0.157 T). Spins are opposed in 2/3 of the Mn2–Mn2 pairs at 2.42 Å and in 2/3 at 2.49 Å. The moments within atomic spheres, whose radii are about 0.4 of each atom's shortest bond and so grow with it, are Hf −0.07; Mn1 −0.47; Mn2 1.92 and −1.98 μB.", "This is the lowest state found from 38 collinear starts (three more did not converge). On one structure close to the final one, rougher runs with fewer k-points give the states these energies in meV per magnetic atom, by the share of pairs that are opposed: this order (2/3 of Mn2–Mn2 at 2.42 Å, 2/3 at 2.49 Å and 2/3 of Mn1–Mn2 at 2.50 Å), −54; 2/3 of Mn2–Mn2 at 2.42 Å, none at 2.49 Å and all of Mn1–Mn2 at 2.50 Å, −25; 2/3 of Mn2–Mn2 at 2.42 Å, 2/3 at 2.49 Å and 1/3 of Mn1–Mn2 at 2.50 Å, −5.9; parallel (0.2 to 2.3 μB on Mn), 0. With each relaxed and with the full k-points, this state lies 54 meV per magnetic atom below parallel spins. The list leaves out further states, from +2.1 up. The atoms that count as magnetic here are 3/4 of the Mn.", "By our own fit to the orders' energies, the couplings compete. So a non-collinear order, which this search leaves out, is likely to be lower.", "This order strains the crystal by up to 2.0% and shifts atoms by up to 0.06 Å, which is averaged out in the structure above.", "Band gap (MS2): none, so it is a metal. The density of states at the Fermi level, averaged over about 0.1 eV, is 0.72 per eV per atom. Its spin polarisation is 7%, in favour of the minority spin."]}, "run_times": {"this_calculation": ["VASP, MS2 single point, 13 runs (12 atoms, light settings): from 11 min (196 k-points) to 4.3 h (196 k-points, spin-polarised) on 4 vCPUs, summing to 18 h.", "VASP, MS2 single point, 35 runs (spin-polarised): from 10 min to 4.9 h (both of those: 12 atoms, 196 k-points, light settings) on 16 vCPUs, summing to 37 h.", "The learned potential PET-OMat, finite-difference Hessian to precondition DFT's relaxation, 11 runs: from 8 s to 13 s (both of those: 12 atoms) on 4 vCPUs, summing to 1.8 min.", "VASP, MS2 relaxation, 8 runs (12 atoms, spin-polarised): from 25 min (144 k-points, 3 steps) to 3.9 h (144 k-points, 9 steps) on 16 vCPUs (AMD EPYC), summing to 13 h.", "VASP, MS2 relaxation, 3 runs (spin-polarised): from 2.1 h (24 atoms, 60 k-points, 9 steps) to 2.6 h (24 atoms, 60 k-points, 7 steps) on 32 vCPUs (AMD EPYC), summing to 6.8 h.", "VASP, MS2 single point, with its SCF unconverged, 5 runs (spin-polarised, light settings): from 2.0 h (12 atoms, 196 k-points) to 5.6 h (24 atoms, 96 k-points) on 16 vCPUs, summing to 20 h.", "VASP, check of an input that wasn't run, unfinished, 3 runs: 2 s each on 16 vCPUs, summing to 6 s.", "VASP, MS2 single point, unfinished (24 atoms, 96 k-points, spin-polarised, light settings): 6.0 h on 16 vCPUs (AMD EPYC).", "VASP, MS2 single point with band energies (12 atoms, 256 k-points, bands at 133 k-points, spin-polarised): 79 min on 16 vCPUs (AMD EPYC).", "Together these used 1534 vCPU-hours."]}}